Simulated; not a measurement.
{"formula": "Sr2CaPdPt8", "space_group": "R-3m", "property": "plasma frequency and Fermi velocity", "method": {"name": "r²SCAN", "program": "The DFT code and BoltzTraP2 26.3.1", "known_error": "In our tests on 28 metals, its plasma frequencies missed the measured ones by 13% in the median and were mostly too high, most of all in the magnets Fe and FeSn, at 1.7 and 2.6 times the measured."}, "notes": ["BoltzTraP2 interpolated the bands from 663 irreducible k-points. The sums over the Fermi surface are at 300 K, without spin–orbit coupling. The plasma frequency is Drude's, unscreened. All electrons are taken to have one mean free path λ, which isn't calculated. Correlations that make electrons heavier are left out."], "structure": {"cell": {"a": 5.437, "c": 26.782}, "sites": [["Sr", "6c", 0, 0, 0.1403], ["Ca", "3a", 0, 0, 0], ["Pd", "3b", 0, 0, 0.5], ["Pt", "6c", 0, 0, 0.3325], ["Pt", "18h", 0.1658, 0.8342, 0.2515]], "relaxed_in": "r²SCAN", "starting_structure": "a calculated one from the Open Quantum Materials Database"}, "values": {"plasma_frequency_eV": 3.21, "rms_fermi_velocity_1e5_m_per_s": 3.45, "resistivity_times_mean_free_path_1e-16_ohm_m2": 19.6, "lowest_plasma_frequency_eV": 2.28, "highest_plasma_frequency_eV": 3.59, "resistivity_times_mean_free_path_along_best_axis_1e-16_ohm_m2": 16.7, "resistivity_times_mean_free_path_along_worst_axis_1e-16_ohm_m2": 29.8}, "ground_state": {"method": "r²SCAN", "program": "dft", "energy_above_hull_meV_per_atom": 71, "magnetic_order": "none"}, "notes_on_the_results": {"notes": ["The plasma frequency is 3.59 eV in the ab plane and 2.28 along c, with a root mean square of 3.21. On their own k-mesh, these sums have 0.63 states per eV and atom at the Fermi level.", "The resistivity times λ is 16.7 × 10⁻¹⁶ Ω m² in the ab plane and 29.8 along c, with a harmonic mean of 19.6."]}, "run_times": {"this_property": ["r²SCAN single point with band energies (12 atoms, 196 k-points, bands at 48 k-points): 37 s on 4 vCPUs (Intel Xeon).", "r²SCAN single point with band energies, 6 runs (12 atoms, 196 k-points): from 7 s (bands at 98 k-points) to 66 s (bands at 320 k-points) on 16 vCPUs, summing to 3.3 min.", "BoltzTraP2, band interpolation and Boltzmann transport, 4 runs (12 atoms, 7 bands): from 3 s (48 irreducible k-points) to 5 s (663 irreducible k-points) on 4 vCPUs (AMD EPYC), summing to 16 s.", "Together these used 56 vCPU-minutes."]}}